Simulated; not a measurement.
{"formula": "Cs2Zr(IO3)6", "space_group": "R-3", "property": "large polarons", "method": {"name": "r²SCAN, by Fröhlich's model and Feynman's solution of it, from the band masses, the Born charges and the vibrations at Γ", "program": "dft", "known_error": "In our tests on six simple semiconductors and halides, the electrons' coupling lay within 20% of the value that follows from measurements in five (listed by Devreese, arXiv:cond-mat/0004497) and was half of it in CuCl (whose measured phonon we took from memory), and holes, edges of d or f bands and compounds of Pb, Bi or Po weren't tested."}, "notes": ["Spin–orbit coupling is left out. Where an edge is made of the levels of I, other than s levels, it can change that carrier's mass severalfold, and the other values change with the mass.", "Masses are in electron masses, at the polar phonons' energy from each band edge, and α is the Fröhlich coupling. The model leaves out short-range forces, which can trap a carrier whatever its α.", "Here k is in the reciprocal vectors of the cell that is given.", "The remaining notes are on the crystal's structure and ground state.", "The gap in r²SCAN is typically 20 to 30% too narrow, by our tests."], "caution": "Some of these results are doubtful; see the notes after them.", "values": {"electron_frohlich_coupling": 7.43, "electron_polaron_binding_meV": null, "electron_polaron_mass_m_e": null, "hole_frohlich_coupling": 7.0, "hole_polaron_binding_meV": null, "hole_polaron_mass_m_e": null, "mean_longitudinal_polar_phonon_meV": 38}, "structure": {"cell": {"a": 11.858, "c": 11.83}, "sites": [["Cs", "6c", 0, 0, 0.3377], ["Zr", "3a", 0, 0, 0], ["I", "18f", 0.0187, 0.398, 0.7788], ["O", "18f", 0.0371, 0.1537, 0.1076], ["O", "18f", 0.0362, 0.5793, 0.3574], ["O", "18f", 0.0601, 0.5416, 0.1297]], "relaxed_in": "r²SCAN", "starting_structure": "a measured one from the Crystallography Open Database"}, "ground_state": {"method": "r²SCAN", "program": "dft", "energy_above_hull_meV_per_atom": 0, "magnetic_order": "none"}, "notes_on_the_results": {"notes": ["ε∞ is 3.65 and ε₀ is 12.4, and 1/ε∞ − 1/ε₀, as a mean over directions, is 0.193. The longitudinal polar modes that screen most lie between 11 and 102 meV. One mean stands for them only roughly.", "Electrons, at a point near k = (0.03, 0.88, 0.5): the conductivity mass is 2.9, and α uses ⟨√m⟩² = 3.5. Summed over the polar modes, α is 7.43, and with a mean phonon of 39 meV the length √(ħ/2mω) is 5.3 Å. The polaron is bound by 339 meV, and its mass is 150. With the band's anisotropy, the coupling is taken to add to the polaron's mass as α = 8.72 would in a round band. By direction and band, the masses run from about 1.4 to 6.4 or more, so one mass stands for them only roughly. The polaron's binding and mass count as no value, since so strongly coupled a carrier may well trap itself and hop, which a large polaron's model doesn't describe.", "Holes, at Γ: the conductivity mass is 2.9, and α uses ⟨√m⟩² = 3.1. Summed over the polar modes, α is 7.00, and with a mean phonon of 39 meV the length √(ħ/2mω) is 5.7 Å. The polaron is bound by 313 meV, and its mass is 70. The polaron's binding and mass count as no value, since so strongly coupled a carrier may well trap itself and hop, which a large polaron's model doesn't describe."]}, "run_times": {"this_property": ["r²SCAN DFPT Γ-point phonons, permittivity and Born charges with their ground state (27 atoms, 3×3×3 k-mesh, further k-points of its own for the field's response): 82 s on 16 vCPUs (Intel Xeon).", "r²SCAN single point with band energies, 2 runs (27 atoms, 3×3×3 k-mesh): 16 s (bands at 77 k-points) and 86 s (bands at 392 k-points) on 16 vCPUs (Intel Xeon).", "r²SCAN single point with band energies (27 atoms, 3×3×3 k-mesh, bands at 1 k-point): 21 s on 4 vCPUs (Intel Xeon).", "Together these used 50 vCPU-minutes."]}}